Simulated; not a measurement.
{"formula": "AgAlTe2", "space_group": "I-42d", "property": "barrier to an ion's migration", "of": {"ion": "Ag", "charge": 1, "mechanism": "vacancy", "path": "the easiest"}, "method": {"name": "HSE06 in a supercell, on paths from nudged elastic bands in the learned potential PET-MAD", "program": "The DFT code, with UPET 0.3.1 and ASE 3.30 for the paths", "known_error": "In our tests on 21 barriers of charged defects in insulators, nearly all of them vacancies, HSE06 missed the measured one by 0.16 eV on average and was too low in 17, where r²SCAN missed by 0.13 eV."}, "notes": ["The barrier is the least energy, above the lowest form of one isolated vacancy, at which the hops that were found join into an endless path. The energy to make the vacancy, its binding to other defects, and zero-point motion are left out.", "The supercell has 64 atoms and repeats every 12.7 Å, with the crystal's lattice held. The vacancy is made by removing Ag⁺, against a uniform background charge, so no polaron goes with it. The lattice is r²SCAN+rVV10's, and HSE06's own could give another barrier. Nothing is added to HSE06 for the dispersion forces that the ground state's method has. The potential has no notion of charge, so its own energies may be those of another charge.", "The potential's own values and the size corrections come from structures that the learned potential PET-MAD relaxed and DFT didn't. The potential was trained on r²SCAN, and has no notion of charge.", "Each energy has its own size correction, for the strain between the defect and its periodic copies, which the potential finds in a cell of 320 atoms.", "HSE06 samples the supercell's whole zone with one special k-point.", "The search follows a limited number of forms and hops, and can miss a lower path.", "Fixed settings of the search for hops, unless a run says otherwise: BFGS relaxes the defect's forms to 0.015 eV/Å or for 150 steps, whichever comes first. A band starts with 5 to 9 images between its ends, and has springs of 1 eV/Å² and the improved tangent. FIRE moves it to 0.3 eV/Å or for 25 steps, and then, with its top image climbing and looser limits for the others, to 0.04 eV/Å or for 80 steps. A band that passes a resting place is split there. A top image that hasn't settled is then moved on its own, by BFGS. A hop is given up if its ends relax to other places, if over 0.12 eV/Å is left on its top image, or if an atom jumps over 2.2 Å between images. In a larger cell BFGS relaxes each form and saddle to 0.01 eV/Å or for 110 steps, with a saddle kept from moving along its band. Any band still running 120 minutes into the search is stopped, and so is any relaxation at 180 minutes.", "Fixed settings of DFT's correction of a hop: it takes up to 10 quasi-Newton steps, which start from the potential's force constants and move no atom over 0.2 Å. They end once the next is predicted to change the energy by under 0.02 eV, or 0.06 after the last that is allowed, and that change is added. A saddle whose first forces reach 0.15 eV/Å (rms) is also tested by a step off it, if any step is left. HSE06 takes its own such steps after the semilocal functional's, from that one's geometry and force constants wherever it has settled the cell.", "The values leave out spin–orbit coupling.", "The remaining notes are on the crystal's structure and ground state.", "r²SCAN+rVV10 puts Cu's and Ag's filled d levels too high, so such a compound's gap is typically 0.6 to 1.1 eV too narrow, and can close.", "With spin–orbit coupling a gap in r²SCAN+rVV10 is usually too narrow, so it needn't be nearer the real one than the gap without."], "structure": {"cell": {"a": 6.344, "c": 12.019}, "sites": [["Ag", "4a", 0, 0, 0], ["Al", "4b", 0, 0, 0.5], ["Te", "8d", 0.2706, 0.25, 0.125]], "relaxed_in": "r²SCAN+rVV10", "starting_structure": "a measured one from the Crystallography Open Database"}, "values": {"barrier_eV": 0.52, "path_crosses_the_crystal": "in all three directions", "hops_calculated_in_DFT": [{"between": "two Ag sites", "length_Å": 4.37, "direction": "along ⟨201⟩", "saddle_above_the_lowest_form_eV": 0.52}], "neighbours_of_the_moving_ion": {"at_the_limiting_saddle": "5 Te at 2.73 to 3.20 Å and 2 Al at 3.28 Å", "nearest_other_atom_there": "Te at 3.87 Å", "nearest_Te_there_had_they_not_moved": "2.52 to 3.32 Å", "nearest_Te_when_it_is_on_its_lattice_site": "4 at 2.78 Å"}, "size_correction_in_the_barrier_eV": -0.01, "by_the_learned_potential_alone": {"barrier_eV": 0.57, "energies_along_the_limiting_hop_without_size_correction_eV": [0.0, 0.11, 0.29, 0.45, 0.55, 0.58, 0.53, 0.44, 0.28, 0.1, 0.0], "limiting_hop_bows_by_Å": 0.9}}, "ground_state": {"method": "r²SCAN+rVV10", "program": "dft", "energy_above_hull_meV_per_atom": 0, "magnetic_order": "none"}, "notes_on_the_results": {"notes": ["For comparison, r²SCAN+rVV10 by the DFT code puts the limiting saddle 0.50 eV above the same form of the vacancy, with the same correction for the cell's size, where HSE06 has 0.52. The semilocal functional's forces were already small for the vacancy and the saddle, which it left as the potential had relaxed them.", "On the vacancy as the potential had relaxed it, HSE06 found forces of 0.10 eV/Å (rms), and took 1 step, which moved atoms by up to 0.04 Å. On the saddle as the potential had relaxed it, HSE06 found forces of 0.11 eV/Å (rms), and took 1 step, which moved atoms by up to 0.05 Å.", "In the supercell the potential has 0.58 eV for the saddle that limits its own easiest path, and on the same structures, with no atom moved, a second potential, PET-OMat, has 0.50 eV."]}, "run_times": {"this_property": ["HSE06 single point, 5 runs: from 15 s (8 atoms, 3×3×3 k-mesh) to 1.7 min (63 atoms, 1 k-point, charged cell) on 16 vCPUs (AMD EPYC), summing to 6.7 min.", "The learned potential PET-MAD, relaxations and nudged elastic bands for a vacancy's hops (63 atoms, at least 1 path, minima and saddles relaxed again with 319 atoms): 61 s on 16 vCPUs (Intel Xeon).", "The learned potential PET-MAD, finite-difference Hessian to precondition DFT's steps, 2 runs (63 atoms): 58 to 60 s each on 4 vCPUs (AMD EPYC).", "r²SCAN+rVV10 single point, 2 runs (63 atoms, 1 k-point, charged cell): 17 s each on 16 vCPUs (AMD EPYC).", "Together these used 2.3 vCPU-hours."]}}